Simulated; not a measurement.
{"formula": "BaYAgTe3", "space_group": "P2_1/m", "property": "electronic permittivity and Born charges", "method": {"name": "HSE06 perturbation theory, with the ions held, on the structure from r²SCAN+rVV10", "program": "dft", "known_error": "In our tests of HSE06 on 19 crystals without moments, the electronic permittivity was typically 2% from the measured one, and at worst 35% too low."}, "notes": ["The indices and the reflectance, at normal incidence, hold well below the gap and above the vibrations, and the polarisability is by Clausius and Mossotti's relation. A single permittivity is a mean over directions, and the single index and the reflectance follow from the mean electronic permittivity. The principal indices are listed lowest first, and the birefringence is their spread.", "Tensors have x along a and y in the plane of a and b, and a Born tensor is that of the atom at its site's listed position, with a row for each direction of the field. An element's sites are numbered in the structure's order.", "The structure's stability wasn't tested in HSE06.", "The values leave out spin–orbit coupling.", "The remaining notes are on the crystal's structure and ground state.", "r²SCAN+rVV10 puts Cu's and Ag's filled d levels too high, so such a compound's gap is typically 0.6 to 1.1 eV too narrow, and can close.", "With spin–orbit coupling a gap in r²SCAN+rVV10 is usually too narrow, so it needn't be nearer the real one than the gap without."], "caution": "Some of these results are doubtful; see the notes after them.", "structure": {"cell": {"a": 9.16, "b": 4.489, "c": 10.048, "beta": 105.24}, "sites": [["Ag", "2e", 0.0786, 0.25, 0.0837], ["Ba", "2e", 0.1991, 0.25, 0.7506], ["Y", "2e", 0.6776, 0.25, 0.6593], ["Te", "2e", 0.1018, 0.25, 0.3715], ["Te", "2e", 0.5543, 0.25, 0.3409], ["Te", "2e", 0.7506, 0.25, 0.9733]], "relaxed_in": "r²SCAN+rVV10", "starting_structure": "a calculated one from the Alexandria database"}, "values": {"electronic_permittivity": 7.13, "refractive_index": 2.67, "principal_refractive_indices": [2.555, 2.717, 2.733], "birefringence": 0.178, "reflectance_below_the_gap": 0.207, "electronic_polarisability_Å3_per_formula_unit": 31.9, "electronic_permittivity_tensor": [[6.69, 0, 0.33], [0, 7.47, 0], [0.33, 0, 7.22]], "born_charges_e": [{"site": "Ag", "mean": 0.73, "tensor": [[0.68, 0, 0.04], [0, 0.91, 0], [0.21, 0, 0.6]]}, {"site": "Ba", "mean": 2.93, "tensor": [[3.07, 0, -0.62], [0, 2.74, 0], [-0.49, 0, 2.97]]}, {"site": "Y", "mean": 3.59, "tensor": [[2.82, 0, 1.0], [0, 4.27, 0], [0.69, 0, 3.68]]}, {"site": "Te1", "mean": -2.43, "tensor": [[-2.38, 0, -0.09], [0, -2.85, 0], [-0.15, 0, -2.07]]}, {"site": "Te2", "mean": -2.54, "tensor": [[-2.66, 0, -0.11], [0, -2.92, 0], [-0.13, 0, -2.04]]}, {"site": "Te3", "mean": -2.27, "tensor": [[-1.53, 0, -0.22], [0, -2.14, 0], [-0.13, 0, -3.15]]}]}, "ground_state": {"method": "r²SCAN+rVV10", "program": "dft", "energy_above_hull_meV_per_atom": 8, "magnetic_order": "none"}, "notes_on_the_results": {"notes": ["Those differ slightly, which adds to the error of any difference between the runs, and can by itself fail a check.", "The field's k-mesh was a little too coarse. So HSE06's response is corrected by two thirds of the change that r²SCAN shows from that mesh to a converged one, since HSE06's electronic permittivity changed by about that share in our tests. Uncorrected, the mean electronic permittivity is 6.93.", "Where the gap without exact exchange is narrow or closed, as it is here, HSE06's electronic permittivity can be far off.", "The remaining notes are on the crystal's structure and ground state.", "The crystal lies 8 meV per atom above another structure of this formula, a measured one (COD 1509226) in space group Cmcm."]}, "run_times": {"this_property": ["HSE06 single point (12 atoms, 24 k-points): 29 s on 16 vCPUs (Intel Xeon).", "HSE06 DFPT permittivity and Born charges with their ground state (12 atoms, 24 k-points): 13 min on 32 vCPUs (Intel Xeon).", "r²SCAN DFPT permittivity and Born charges with their ground state (12 atoms, 24 k-points): 2.7 min on 16 vCPUs (Intel Xeon).", "r²SCAN DFPT permittivity and Born charges with their ground state (12 atoms, 60 k-points, 240-point k-mesh for the density and further k-points of its own for the field's response): 3.3 min on 16 vCPUs (Intel Xeon).", "Together these used 8.5 vCPU-hours."]}}